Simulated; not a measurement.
{"formula": "Au4Zn3Ga", "space_group": "I4/mmm", "property": "Mössbauer parameters", "of": {"nucleus": "197Au"}, "method": {"name": "r²SCAN", "program": "dft", "known_error": "Those of linear gold(I) were 11 to 38% too small, and those of square-planar gold(III) up to 1.9 mm/s off, most of all where the measured one is near zero."}, "notes": ["Spin–orbit coupling is left out, which can move the gradients at and beside Au. In our tests it moved some heavy elements' by next to nothing, and Bi's in Bi₂Se₃ by over half."], "values": {"sites": {"Au": {"isomer_shift_mm_per_s": null, "quadrupole_splitting_mm_per_s": 0.32, "Vzz_1e21_V_per_m2": 2.84, "asymmetry": 0.54, "Vzz_axis": "along c"}}}, "structure": {"cell": {"a": 4.419, "c": 13.009}, "sites": [["Au", "8g", 0, 0.5, 0.1262], ["Zn", "2a", 0, 0, 0], ["Zn", "4e", 0, 0, 0.2484], ["Ga", "2b", 0, 0, 0.5]], "relaxed_in": "r²SCAN", "starting_structure": "a calculated one from the Alexandria database"}, "ground_state": {"method": "r²SCAN", "program": "dft", "energy_above_hull_meV_per_atom": 62, "magnetic_order": "none"}, "notes_on_the_results": {"notes": ["The parameters are for atoms at rest. Velocities are for the γ ray of 77.3 keV. The splitting has the sign of eQVzz, for the ground level's tabulated quadrupole moment Q of +547 mb (Stone, IAEA, INDC(NDS)-0833, 2021).", "At Au the isomer shift comes out as +1.92 mm/s.", "At Au, a coarser mesh of k-points changes the quadrupole splitting by 0.07 mm/s.", "By Löwdin's projections in the DFT code, Au's d orbitals hold 9.74 electrons, and dxy + dx²−y² − (dxz + dyz)/2 − dz² is 0.00, with z along the axis of Vzz. These counts move charge from anions to cations, so they compare only between sites with like neighbours, and to about 0.03 electron. A positive imbalance makes Vzz more positive, but uneven p orbitals, which aren't counted, often outweigh it.", "The isomer shift is against a source in Pt, from the density at the nucleus by a straight line that is fitted to the measured shifts of 12 sites. It misses those by nearly a fifth of their range, so the shift isn't given as a value."]}, "run_times": {"this_property": ["r²SCAN single point with electric field gradients (8 atoms, 3,200 k-points): 38 s on 4 vCPUs (Intel Xeon).", "r²SCAN single point with electric field gradients on a coarser k-mesh as a check (8 atoms, 1,600 k-points): 47 s on 4 vCPUs (Intel Xeon).", "r²SCAN single point (8 atoms, 800 k-points): 22 s on 4 vCPUs (AMD EPYC).", "Together these used 7.1 vCPU-minutes."]}}